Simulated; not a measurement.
{"formula": "Mn3AsN", "space_group": "I4/mcm", "property": "relaxed structure and formation energy", "method": {"name": "r²SCAN", "program": "dft", "known_error": "On magnetic metals in our tests, it missed measured formation enthalpies by 0.08 eV per atom and volumes by 2% on average. Its competing phases and elements may have used any of our builds. Put on one zero, their energies agreed within 0.13 meV per atom in nine of ten, but about one magnetic run in fifty ended in another state."}, "notes": ["A learned potential took the relaxation's first steps, and DFT finished it. No distortion of lower symmetry was looked for, except any that an order of spins or orbitals brings, so the crystal may be unstable against one.", "The hull is built from a list of measured and predicted phases of these elements, in the same method. Most of those were relaxed by a learned potential and then loosely by DFT, which in a few left the potential's cell as it was.", "In our tests the cohesive energies of 22 transition metals missed by 0.4 eV per atom on average, and a compound carries its elements' errors in proportion.", "The states at the Fermi level are averaged over about 0.1 eV.", "A label such as Mn1 counts that element's sites, in the structure's order.", "r²SCAN can give a metal moments that are too large, or that the real one lacks, and can choose the wrong order.", "r²SCAN's large moments on Mn made several metals' volumes over 5% too large in our tests."], "caution": "Some of these results are doubtful; see the notes after them.", "values": {"formation_energy_eV_per_atom": -0.478, "energy_above_hull_meV_per_atom": 29, "cohesive_energy_eV_per_atom": 3.95, "band_gap_eV": 0.0, "states_at_fermi_level_per_eV_per_atom": 0.09, "unenhanced_sommerfeld_coefficient_mJ_per_K2_per_mol_of_atoms": 0.22, "density_g_per_cm3": 6.15, "volume_Å3_per_atom": 13.71, "magnetic_order": "antiferromagnetic", "kind_of_order_is_decided_in_this_method": true, "net_moment_μB_per_formula_unit": 0.0, "dimensions_of_bonding": 3, "is_polar": false, "nearest_neighbours_Å": {"Mn–N": 2.08, "Mn–As": 2.59}, "neighbours": {"Mn1": "2 N at 2.08 Å (180° apart), 4 As at 2.87 Å and 8 Mn at 2.95 Å [MnN₂As₄ octahedron]", "Mn2": "2 N at 2.08 Å (153° apart), 4 As (2 at 2.59 and 2 at 3.26 Å) and 9 Mn (8 at 2.95 and 1 at 3.10 Å) [MnN₂As₄ octahedron, uneven bonds, angles 79 to 107°]", "As": "12 Mn (4 at 2.59, 4 at 2.87 and 4 at 3.26 Å)", "N": "6 Mn at 2.08 Å"}, "lowest_mixture_of_other_formulas": [{"formula": "Mn3As2", "space_group": "Ibam", "share_of_atoms": 0.5, "formation_energy_eV_per_atom": -0.43, "structure_is_from": "our own calculations"}, {"formula": "Mn3N2", "space_group": "I4/mmm", "share_of_atoms": 0.5, "formation_energy_eV_per_atom": -0.585, "structure_is_from": "the Materials Project"}], "energy_above_that_mixture_meV_per_atom": 29}, "structure": {"cell": {"a": 5.739, "c": 8.324}, "sites": [["Mn", "4a", 0, 0, 0.25], ["Mn", "8h", 0.191, 0.691, 0], ["As", "4b", 0, 0.5, 0.25], ["N", "4c", 0, 0, 0]], "relaxed_in": "r²SCAN", "before_relaxation": {"source": "a calculated one from the Alexandria database", "space_group": "I4/mcm", "cell": {"a": 5.29, "c": 7.581}, "sites": [["Mn", "4a", 0, 0, 0.25], ["Mn", "8h", 0.1867, 0.6867, 0], ["As", "4b", 0, 0.5, 0.25], ["N", "4c", 0, 0, 0]]}}, "notes_on_the_results": {"notes": ["Through its 4 As and 2 N, each Mn shares faces with 8 Mn, edges with 4 Mn, and corners with 22 Mn (Mn–N/As–Mn 114 to 180°).", "The formation energy is relative to antiferromagnetic δ-Mn (lower in r²SCAN than its usual form), black As (not its usual form) and N₂ molecules.", "Another structure of this formula, one from the Materials Project in space group P-4m2, lies 29 meV per atom above the crystal.", "In its magnetic order, a distortion strains the crystal by up to 1.4% and shifts atoms by up to 0.06 Å, which is averaged out in the structure that is given. Before that averaging, half of Mn2 has 2 N at 2.11 and 2.12 Å and half has 2 N at 2.00 and 2.11 Å; Mn1 has 2 N at 2.02 and 2.14 Å.", "It has no gap, as the valence and conduction bands overlap, by at least 0.50 eV.", "Its bands, in r²SCAN, touch or overlap only slightly, and that functional can close a real gap."]}, "run_times": {"relaxation_and_ground_state": ["The learned potential PET-OMat, first guess at the structure, which DFT may not use (10 atoms): 12 s on 4 vCPUs (AMD EPYC).", "r²SCAN single point, 26 runs (10 atoms, spin-polarised): from 8 s (72 k-points) to 73 s (400 k-points, light settings) on 4 vCPUs, summing to 12 min.", "r²SCAN single point, 25 runs (spin-polarised): from 9 s (20 atoms, 200 k-points, light settings) to 34 s (20 atoms, 360 k-points) on 16 vCPUs, summing to 6.7 min.", "r²SCAN relaxation, 12 runs (spin-polarised): from 9 s (10 atoms, 7×7×7 k-mesh, 2 steps) to 49 s (20 atoms, 150 k-points, 9 steps) on 16 vCPUs, summing to 4.5 min.", "r²SCAN single point with band energies, 3 runs (20 atoms, 360 k-points, spin-polarised): from 31 s (bands at 10 k-points) to 81 s (bands at 236 k-points) on 16 vCPUs (AMD EPYC), summing to 2.5 min.", "Together these used 4.5 vCPU-hours."]}}